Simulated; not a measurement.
{"subject": "A step of wet etching: the Al–O bond of AlF₂(H₂O)–OAl(OH)₂(H₂O), attacked in water by H₃PO₄, with 3 further water molecules", "context": "The cluster is a free molecule that stands for one site of Al₂O₃, with no lattice to hold it. A metal starts with at most four neighbours here, fewer than it has in many solids, and so may react far more easily than its film. Its levels include its uptake of water, which is taken to be fast, so they aren't like for like with a nonmetal's. It can take up only the case's own few waters, which it shares with any second metal, so it may still have too few. The etchant is met in hot phosphoric acid. Clusters and etchants are crossed systematically, so this needn't be a workable etch, and one step's rate isn't a film's etch rate.", "cluster_smiles": "[OH][Al]([OH])(<-[OH2])[O:2][Al:1](<-[OH2])([F])[F]", "etchant_smiles": "[OH:3]P(O)(O)=O", "numbered_atoms": "1 is the centre, 2 leaves it, and 3 or an atom like it attacks. Protons on N, O, S and halogens are free to move, so the names are of the starting forms.", "total_charge": 0, "method": {"search": "A learned potential (OrbMol-v2), with a correction for the solvent that we fitted to DFT, searched at random for the complexes, intermediates and saddles, with protons passing directly or by way of the other molecules. It kept only paths on which the named etchant breaks the named bond, though a water may bind the centre too, and which leave the cluster's other bonds whole. So an attack by another of the molecules, on another bond or on a capping group may be faster. It also left out structures with a further bridge to a metal, which can be much lower. Most of that search ran on a quicker network that we taught to copy the potential, which then refined the lowest. A second search tried more of the waters on each metal, and other ways of sharing them and their protons, at the minima and saddles of the likelier paths, and a third did so again at those that then seemed to decide the barrier. DFT converged those that seemed clearly lower, and ωB97M-V chose among them. B3LYP-D4 binds each of a metal's ligands about 10 kJ/mol more weakly than ωB97M-V. That, and its liking for H₃O⁺, were then allowed for in choosing those forms, the paths and the side wells. All structures are closed shells, so no path by way of radicals, or of the solid's own electrons and holes, was searched.", "structures_and_vibrations": "B3LYP-D4 in PySCF, in a C-PCM continuum of water with SMD's radii (but at least 2 Å for metals), then converged the lowest candidates, followed each saddle downhill to both its ends by relaxations in short steps, and gave the vibrations, by differences of its forces. Its basis is def2-SVP on H to F, and def2-TZVP on heavier atoms without the main groups' f functions, with diffuse functions on N, chalcogens and halogens. Every structure, vibration and energy here is from DFT or beyond. ", "energies": "Final energies are single points by PySCF, in the def2-TZVPD basis with density fitting, in SMD's continuum of water at 25 °C, with SMD18's radii for Br and I and at least 2 Å for each metal. Elements past Kr have def2's scalar-relativistic core potentials, and there is no other relativity, no spin–orbit coupling and no counterpoise correction. The second continuum is C-PCM, with 1.2 times the van der Waals radii (1.32 Å for H, and at least 2.4 Å for metals) and no surface tensions. The values in a vacuum are on the same structures. There most ions with two or more negative charges don't bind their last electrons, which only the basis holds in. CCSD(T) is a composite estimate of its basis limit in a vacuum, with ωB97M-V's solvation energy added: Hartree–Fock in quadruple zeta, MP2's correlation extrapolated from triple and quadruple zeta (both by PySCF), and Psi4's DLPNO-CCSD(T) less its local MP2 in triple zeta, with its normal cut-offs, but for a tight one on pairs and looser ones on triples. The bases are jun-cc-pV(n+d)Z for H, B to F and Al to Cl, cc-pwCVnZ for the d block, and aug-cc-pwCVnZ less its highest diffuse shell for the heavier p block, with core potentials from Cu on. The d block's outer cores and the heavier p block's d shells are correlated, and other cores are frozen. On 14 small reactions of ours, the local approximation was 0.014 eV (0.6% of their mean size) from canonical CCSD(T) on average, and at most 0.04 eV (3%), and bound every complex a little too weakly.", "charges_and_bond_orders": "Charges, Wiberg's bond orders (both in intrinsic atomic orbitals) and frontier levels are ωB97M-V's in SMD. Atoms are numbered by their lines in that point's own structure, and angles are in degrees.", "free_energies": "A free energy adds to each method's energy the zero-point and thermal terms of a rigid rotor and harmonic oscillator, with Grimme's free-rotor entropy for soft modes, at 1 mol/L. Each state is the lowest arrangement that was found for it, with no symmetry number or entropy of conformers, so values are for one bond. Changes of conformer and of hydrogen bonds, the moves of protons away from an intermediate's centre or within the reactants' and products' complexes, and a metal's uptake of water are all taken to be fast.", "barriers_and_rates": "The barrier is the largest rise in free energy along the path, from the separate reactants, their complex, or any intermediate that is reached before that rise's top. B3LYP-D4, with estimated thermal terms, judges which minima off the path are so reached. But where such a minimum seemed deep enough to raise the barrier, and its way in lay within about 30 kJ/mol of that top, ωB97M-V at 25 °C settles it for all methods. Every method's barrier is along the path that is lowest by ωB97M-V, which needn't be its own lowest. Rates are Eyring's, with no tunnelling or recrossing. The continuum is that of pure water at 25 °C at every temperature, which is a rough stand-in for a hot or concentrated bath, and its own entropy is counted in the energy. Bringing molecules together costs a gas's entropy here, so a barrier from the separate reactants probably grows too fast with temperature, by roughly 15 kJ/mol in 100 K, and these rates give no reliable activation energy."}, "known_errors": "These calculations missed their check against measurements, in every method. On 31 measured rates of molecules in water, ωB97M-V's barriers are 13 kJ/mol (17%) off on average, which is over a hundredfold in rate. It orders 49 of 53 clearly different pairs of molecules' rates rightly, but its differences are about as far off as the measured ones are large. Against 19 etch rates of Si, Ge and their compounds, each taken as one site's barrier, it's 27 kJ/mol (30%) off, and orders only 16 of 21 clear pairs rightly, so it doesn't predict selectivities. Its 22 activation energies are 30 kJ/mol (51%) too low on average. No molecule tested an oxidation, fluoride's attack on Si, or any bond of Si or Ge but Si–O, and nothing tested HfO₂, ZrO₂, a low-k film or any III–V compound but AlN. For metals, ωB97M-V's barriers are 15 kJ/mol (29%) too low on average for eight exchanges on dissolved Al and Ga. Against nine etch rates of metals' oxides they are 44 (54%) too low, and order only 8 of 14 clear pairs rightly. In our own tests, three new searches in place of the one, with an earlier and less thorough way of following them up, moved 102 barriers by 4 kJ/mol (6%) on average, 13 of them by over 10, and by at most 26. Converging and vibrating the structures again in a triple-zeta basis on every atom moved 21 smaller cases' barriers by 1.2 kJ/mol (1.4%) on average, and by at most 4. The forces leave out the grid's response. Adding it, on a finer grid, moved 34 structures' free energies by 0.3 kJ/mol on average (0.4% of a typical barrier), and by at most 3.", "separate_reactants": {"about": "The zero of every level is the cluster alone at 1 mol/L, and the etchant together with its waters at 1 mol/L, each in the continuum. The cluster's form has OH(Al) and OH(Al)(Al) in place of the named form's O(Al)(Al) and OH₂(Al), since none was found that is clearly lower by ωB97M-V. Its metal has taken up no more water there, so the other levels include any that it then binds.", "cluster": {"centre": "Al6", "centre's_charge": 1.68, "centre's_neighbours": [{"atoms": "Al6–O5", "group": "OH(Al), which leaves", "length_ang": 1.817, "bond_order": 0.43, "charge": -0.9, "hydrogen_bonds_accepted": 0}, {"atoms": "Al6–O7", "group": "OH", "length_ang": 1.753, "bond_order": 0.56, "charge": -0.91, "hydrogen_bonds_accepted": 1, "angle_from_the_leaving_atom": 101}, {"atoms": "Al6–F8", "group": "F", "length_ang": 1.693, "bond_order": 0.57, "charge": -0.66, "hydrogen_bonds_accepted": 0, "angle_from_the_leaving_atom": 108}, {"atoms": "Al6–F9", "group": "F", "length_ang": 1.693, "bond_order": 0.57, "charge": -0.66, "hydrogen_bonds_accepted": 0, "angle_from_the_leaving_atom": 110}], "highest_filled_eV": -11.103, "lowest_empty_eV": 0.405}, "etchant_with_its_waters": {"molecules": "H₃PO₄ + 3 H₂O", "highest_filled_eV": -11.023, "imaginary_modes_counted_as_real_per_cm": ["14i"]}}, "mechanism": "binding first: the metal takes a new group, beside its waters or in place of one, and the bond breaks afterwards", "lowest_path_found": [{"point": "the reactants' complex", "molecules": "Al₂H₁₄O₈F₂²⁺ + HPO₄²⁻", "free_energy_at_25_C_kJ_per_mol": {"ωB97M-V": -45.2, "PBE0-D3(BJ)": -40.0, "r²SCAN-D4": -59.5, "LC-ωPBE-D3(BJ)": -46.0, "ωB97M-V in C-PCM": -43.8}, "energy_without_thermal_terms_by_ωB97M-V_kJ_per_mol": -135.9, "centre": "Al6", "centre's_charge": 1.52, "centre's_neighbours": [{"atoms": "Al6–O5", "group": "OH(Al), which leaves", "length_ang": 1.92, "bond_order": 0.38, "charge": -0.88, "hydrogen_bonds_accepted": 0}, {"atoms": "Al6–O7", "group": "OH₂", "length_ang": 1.936, "bond_order": 0.35, "charge": -0.73, "hydrogen_bonds_accepted": 0, "angle_from_the_leaving_atom": 93}, {"atoms": "Al6–F8", "group": "F", "length_ang": 1.798, "bond_order": 0.43, "charge": -0.63, "hydrogen_bonds_accepted": 1, "angle_from_the_leaving_atom": 92}, {"atoms": "Al6–F9", "group": "F", "length_ang": 1.753, "bond_order": 0.49, "charge": -0.69, "hydrogen_bonds_accepted": 0, "angle_from_the_leaving_atom": 95}, {"atoms": "Al6–O16", "group": "OH₂", "length_ang": 1.927, "bond_order": 0.36, "charge": -0.74, "hydrogen_bonds_accepted": 0, "angle_from_the_leaving_atom": 91}, {"atoms": "Al6–O17", "group": "OH₂", "length_ang": 2.014, "bond_order": 0.31, "charge": -0.69, "hydrogen_bonds_accepted": 0, "angle_from_the_leaving_atom": 178}]}, {"point": "saddle 1", "what": "Between the two ends of its descents, Al6–O12 forms.", "unstable_mode_per_cm": "111i", "that_mode_mostly_changes": ["Al6–O12"], "free_energy_at_25_C_kJ_per_mol": {"ωB97M-V": -24.3, "PBE0-D3(BJ)": -13.3, "r²SCAN-D4": -28.7, "LC-ωPBE-D3(BJ)": -19.4, "ωB97M-V in C-PCM": -31.6}, "energy_without_thermal_terms_by_ωB97M-V_kJ_per_mol": -117.8, "centre": "Al6", "centre's_charge": 1.59, "centre's_neighbours": [{"atoms": "Al6–O5", "group": "OH(Al), which leaves", "length_ang": 1.801, "bond_order": 0.46, "charge": -0.9, "hydrogen_bonds_accepted": 0}, {"atoms": "Al6–O7", "group": "OH", "length_ang": 1.768, "bond_order": 0.54, "charge": -0.9, "hydrogen_bonds_accepted": 2, "angle_from_the_leaving_atom": 108}, {"atoms": "Al6–F8", "group": "F", "length_ang": 1.693, "bond_order": 0.58, "charge": -0.65, "hydrogen_bonds_accepted": 0, "angle_from_the_leaving_atom": 119}, {"atoms": "Al6–F9", "group": "F", "length_ang": 1.741, "bond_order": 0.48, "charge": -0.64, "hydrogen_bonds_accepted": 1, "angle_from_the_leaving_atom": 98}, {"atoms": "Al6–O12", "group": "O(P)", "length_ang": 2.621, "bond_order": 0.15, "charge": -1.04, "hydrogen_bonds_accepted": 0, "angle_from_the_leaving_atom": 70}]}, {"point": "intermediate 1", "what": "an intermediate with the bond whole, and a new group other than water on the metal", "molecules": "Al₂H₁₁PO₁₀F₂ + 2 H₂O", "free_energy_at_25_C_kJ_per_mol": {"ωB97M-V": -57.9, "PBE0-D3(BJ)": -54.0, "r²SCAN-D4": -67.0, "LC-ωPBE-D3(BJ)": -58.6, "ωB97M-V in C-PCM": -70.9}, "energy_without_thermal_terms_by_ωB97M-V_kJ_per_mol": -135.7, "centre": "Al6", "centre's_charge": 1.5, "centre's_neighbours": [{"atoms": "Al6–O5", "group": "OH(Al), which leaves", "length_ang": 1.936, "bond_order": 0.34, "charge": -0.89, "hydrogen_bonds_accepted": 0}, {"atoms": "Al6–O7", "group": "OH₂", "length_ang": 1.978, "bond_order": 0.33, "charge": -0.71, "hydrogen_bonds_accepted": 0, "angle_from_the_leaving_atom": 88}, {"atoms": "Al6–F8", "group": "F", "length_ang": 1.788, "bond_order": 0.45, "charge": -0.65, "hydrogen_bonds_accepted": 1, "angle_from_the_leaving_atom": 177}, {"atoms": "Al6–F9", "group": "F", "length_ang": 1.764, "bond_order": 0.48, "charge": -0.7, "hydrogen_bonds_accepted": 0, "angle_from_the_leaving_atom": 88}, {"atoms": "Al6–O10", "group": "O(P)", "length_ang": 1.85, "bond_order": 0.42, "charge": -1.0, "hydrogen_bonds_accepted": 0, "angle_from_the_leaving_atom": 86}, {"atoms": "Al6–O15", "group": "OH₂", "length_ang": 1.999, "bond_order": 0.32, "charge": -0.69, "hydrogen_bonds_accepted": 0, "angle_from_the_leaving_atom": 91}]}, {"point": "saddle 2", "what": "Between the two ends of its descents, Al6–O5 breaks.", "unstable_mode_per_cm": "67i", "that_mode_mostly_changes": ["O5–Al6"], "free_energy_at_25_C_kJ_per_mol": {"ωB97M-V": -23.2, "PBE0-D3(BJ)": -17.4, "r²SCAN-D4": -28.6, "LC-ωPBE-D3(BJ)": -20.5, "ωB97M-V in C-PCM": -33.4}, "energy_without_thermal_terms_by_ωB97M-V_kJ_per_mol": -105.4, "centre": "Al6", "centre's_charge": 1.52, "centre's_neighbours": [{"atoms": "Al6–O5", "group": "OH(Al), which leaves", "length_ang": 2.696, "bond_order": 0.11, "charge": -0.88, "hydrogen_bonds_accepted": 1}, {"atoms": "Al6–O4", "group": "OH₂", "length_ang": 1.957, "bond_order": 0.34, "charge": -0.7, "hydrogen_bonds_accepted": 0, "angle_from_the_leaving_atom": 81}, {"atoms": "Al6–O7", "group": "OH₂", "length_ang": 1.909, "bond_order": 0.39, "charge": -0.74, "hydrogen_bonds_accepted": 0, "angle_from_the_leaving_atom": 84}, {"atoms": "Al6–F8", "group": "F", "length_ang": 1.732, "bond_order": 0.52, "charge": -0.68, "hydrogen_bonds_accepted": 0, "angle_from_the_leaving_atom": 179}, {"atoms": "Al6–F9", "group": "F", "length_ang": 1.735, "bond_order": 0.5, "charge": -0.68, "hydrogen_bonds_accepted": 0, "angle_from_the_leaving_atom": 77}, {"atoms": "Al6–O13", "group": "O(P)", "length_ang": 1.823, "bond_order": 0.45, "charge": -1.01, "hydrogen_bonds_accepted": 0, "angle_from_the_leaving_atom": 81}]}, {"point": "the products' complex", "molecules": "AlH₈PO₇F₂ + AlH₅O₄ + H₂O", "free_energy_at_25_C_kJ_per_mol": {"ωB97M-V": -51.6, "PBE0-D3(BJ)": -47.6, "r²SCAN-D4": -62.6, "LC-ωPBE-D3(BJ)": -51.0, "ωB97M-V in C-PCM": -65.2}, "energy_without_thermal_terms_by_ωB97M-V_kJ_per_mol": -130.8, "centre": "Al6", "centre's_charge": 1.5, "centre's_neighbours": [{"atoms": "Al6–O5", "group": "OH(Al), which leaves", "length_ang": 4.952, "bond_order": 0, "charge": -0.89, "hydrogen_bonds_accepted": 1}, {"atoms": "Al6–O1", "group": "OH₂", "length_ang": 1.985, "bond_order": 0.33, "charge": -0.71, "hydrogen_bonds_accepted": 0}, {"atoms": "Al6–O7", "group": "OH₂", "length_ang": 1.936, "bond_order": 0.36, "charge": -0.73, "hydrogen_bonds_accepted": 0}, {"atoms": "Al6–F8", "group": "F", "length_ang": 1.794, "bond_order": 0.43, "charge": -0.62, "hydrogen_bonds_accepted": 1}, {"atoms": "Al6–F9", "group": "F", "length_ang": 1.752, "bond_order": 0.49, "charge": -0.69, "hydrogen_bonds_accepted": 0}, {"atoms": "Al6–O12", "group": "O(P)", "length_ang": 1.862, "bond_order": 0.43, "charge": -1.0, "hydrogen_bonds_accepted": 0}, {"atoms": "Al6–O17", "group": "OH₂", "length_ang": 2.004, "bond_order": 0.31, "charge": -0.69, "hydrogen_bonds_accepted": 0}]}], "barrier": {"at_25_C_kJ_per_mol": {"ωB97M-V": 34.8, "PBE0-D3(BJ)": 36.5, "r²SCAN-D4": 38.5, "LC-ωPBE-D3(BJ)": 38.1, "ωB97M-V in C-PCM": 37.6}, "range_over_the_methods_kJ_per_mol": 3.7, "that_range_as_percent_of_ωB97M-V's_barrier": 11, "by_ωB97M-V_it_runs": "from intermediate 1 to saddle 2", "its_parts_by_ωB97M-V_kJ_per_mol": {"energy_in_a_vacuum": 40.1, "the_continuum": -9.7, "zero_point_energy": 2.7, "thermal_enthalpy": -1.5, "minus_T_times_entropy": 3.2}, "the_same_rise_by_the_structures'_B3LYP-D4_kJ_per_mol": 32.8}, "rates": [{"celsius": 25, "barrier_by_ωB97M-V_kJ_per_mol": 34.8, "log10_of_the_rate_per_second_with_1_mol_per_L_of_etchant": {"ωB97M-V": 6.7, "PBE0-D3(BJ)": 6.4, "r²SCAN-D4": 6.1, "LC-ωPBE-D3(BJ)": 6.1, "ωB97M-V in C-PCM": 6.2}}, {"celsius": 80, "barrier_by_ωB97M-V_kJ_per_mol": 35.2, "log10_of_the_rate_per_second_with_1_mol_per_L_of_etchant": {"ωB97M-V": 7.7, "PBE0-D3(BJ)": 7.4, "r²SCAN-D4": 7.1, "LC-ωPBE-D3(BJ)": 7.2, "ωB97M-V in C-PCM": 7.2}}, {"celsius": 160, "barrier_by_ωB97M-V_kJ_per_mol": 36.0, "log10_of_the_rate_per_second_with_1_mol_per_L_of_etchant": {"ωB97M-V": 8.6, "PBE0-D3(BJ)": 8.4, "r²SCAN-D4": 8.2, "LC-ωPBE-D3(BJ)": 8.2, "ωB97M-V in C-PCM": 8.3}}], "net_reaction": {"about": "That bond's reaction with the neutral reagent, between separate molecules in the continuum with no explicit water, each at 1 mol/L but for water, which is pure. The form of [OH][Al]([OH])(<-[OH2])[O][Al](<-[OH2])([F])[F] that is used has OH(Al) and OH(Al)(Al) in place of the named form's O(Al)(Al) and OH₂(Al), since none was found that is clearly lower by ωB97M-V. Against eight measured equilibria, ωB97M-V's net reactions are 28 kJ/mol (109%) too favourable for the four in which HF replaces a borate's OH, and 6 (47%) off on average for the rest.", "smiles": "O=P(O)(O)O + [OH][Al]([OH])(<-[OH2])[O][Al](<-[OH2])([F])[F] >> O=P(O)(O)[O][Al](<-[OH2])([F])[F] + [OH][Al]([OH])([OH])<-[OH2]", "free_energy_at_25_C_kJ_per_mol": {"ωB97M-V": 3.6, "PBE0-D3(BJ)": 6.4, "r²SCAN-D4": 7.0, "LC-ωPBE-D3(BJ)": 4.6, "CCSD(T)": 1.3, "ωB97M-V in C-PCM": 7.9}, "energy_without_thermal_terms_by_ωB97M-V_kJ_per_mol": 8.5}, "other_saddles_or_held_points": {"about": "These are the structures' own B3LYP-D4 energies, with no thermal terms, above the reactants' complex. None is on the paths above.", "list": [{"between": ["intermediate 1", "an intermediate with the bond whole, and a new group other than water on the metal"], "is_a_saddle": true, "energy_kJ_per_mol": 16.4, "changing_bonds_ang": ["O–H 1.36", "O–H 1.10", "O–H 1.08", "O–H 1.40"]}, {"between": ["intermediate 1", "an intermediate with the bond whole, and a new group other than water on the metal"], "is_a_saddle": true, "energy_kJ_per_mol": 24.3, "changing_bonds_ang": ["Al–O 2.54"]}, {"between": ["an intermediate with the bond whole, and a new group other than water on the metal", "an intermediate with the bond whole, and a new group other than water on the metal"], "is_a_saddle": true, "energy_kJ_per_mol": 34.0, "changing_bonds_ang": ["O–H 1.54", "O–H 1.17", "O–H 1.03", "O–H 1.24"]}, {"between": ["the reactants' complex", "an intermediate with the bond whole, and a new group other than water on the metal"], "is_a_saddle": true, "energy_kJ_per_mol": 52.5, "changing_bonds_ang": ["Al–O 3.18"]}, {"between": ["the reactants' complex", "an intermediate with the bond whole, and a new group other than water on the metal"], "is_a_saddle": true, "energy_kJ_per_mol": 55.7, "changing_bonds_ang": ["Al–O 2.37"]}, {"between": ["an intermediate with the bond whole, and a new group other than water on the metal", "an intermediate with the bond whole, and a new group other than water on the metal"], "is_a_saddle": true, "energy_kJ_per_mol": 57.2, "changing_bonds_ang": ["Al–O 2.55"]}, {"between": ["an intermediate with the bond whole, and a new group other than water on the metal", "an intermediate with the bond whole, and a new group other than water on the metal"], "is_a_saddle": true, "energy_kJ_per_mol": 60.6, "changing_bonds_ang": ["O–H 1.23", "O–H 1.20"]}, {"between": ["an intermediate with the bond whole, and a new group other than water on the metal", "an intermediate with the bond whole, and a new group other than water on the metal"], "is_a_saddle": true, "energy_kJ_per_mol": 62.7, "changing_bonds_ang": ["O–H 1.20", "O–H 1.21"]}, {"between": ["an intermediate with the bond whole, and a new group other than water on the metal", "an intermediate with the bond whole, and a new group other than water on the metal"], "is_a_saddle": true, "energy_kJ_per_mol": 65.9, "changing_bonds_ang": ["Al–O 2.79"]}]}, "starts_in_the_search": 10523, "series": ["MF₂(H₂O)–OM(OH)₂(H₂O), in which what changes is the element M", "AlF₂(H₂O)–OAl(OH)₂(H₂O) with each etchant"], "structures_ang": {"the separate cluster": ["O 0.246 2.043 1.744", "Al 0.892 0.700 0.873", "O 0.935 1.002 -0.944", "O 2.445 0.309 1.514", "O -0.216 -0.752 0.807", "Al -1.362 -1.384 -0.453", "O -0.749 -0.586 -1.889", "F -1.219 -3.070 -0.473", "F -2.950 -0.953 -0.053", "H -0.648 2.347 1.539", "H 0.955 1.908 -1.293", "H -0.199 -1.282 1.624", "H 2.963 -0.393 1.098", "H -1.347 -0.319 -2.601", "H 0.253 0.431 -1.492"], "the reactants' complex": ["O 1.020 -2.326 -2.888", "Al 0.368 -1.199 -1.715", "O -1.124 -0.145 -2.094", "O 1.478 0.177 -2.534", "O 1.019 -0.761 -0.077", "Al 1.660 0.774 0.882", "O 0.110 1.841 0.427", "F 2.474 1.424 -0.583", "F 3.070 -0.034 1.540", "O -2.142 0.670 0.037", "P -2.606 -0.294 1.153", "O -4.187 -0.017 1.397", "O -1.877 0.002 2.454", "O -2.569 -1.745 0.706", "O -0.778 -2.495 -0.883", "O 0.646 0.253 2.435", "O 2.256 2.407 1.899", "H 0.724 -3.245 -2.871", "H -0.962 0.642 -2.639", "H 1.961 0.751 -1.867", "H 2.134 -0.154 -3.168", "H -0.798 1.390 0.309", "H 0.234 2.417 -0.343", "H 3.217 2.505 1.996", "H 0.807 -1.452 0.568", "H -1.638 0.176 -1.236", "H -1.162 -3.182 -1.449", "H -1.524 -2.185 -0.223", "H -4.370 0.865 1.760", "H -0.381 0.141 2.432", "H 1.022 -0.473 2.956", "H 1.919 3.275 1.621"], "saddle 1": ["O 1.583 -2.493 -1.485", "Al 0.430 -1.656 -0.410", "O -0.512 -0.769 -1.865", "O 1.729 1.597 -2.116", "O -0.924 -0.969 0.745", "Al -0.780 -0.028 2.273", "O 0.441 1.226 2.025", "F -2.178 0.305 3.168", "F 0.039 -1.227 3.234", "O -0.273 3.081 0.351", "P -1.452 2.345 -0.426", "O -2.118 1.370 0.505", "O -0.955 1.791 -1.743", "O -2.430 3.547 -0.837", "O 1.170 -2.495 1.215", "O 1.565 -0.109 -0.101", "O -0.776 -3.212 -0.647", "H 2.408 -2.026 -1.663", "H -0.705 0.224 -1.832", "H 0.771 1.838 -2.050", "H 2.216 2.406 -1.897", "H 0.097 2.465 1.063", "H 1.310 0.461 0.668", "H -0.362 -4.066 -0.853", "H -1.606 -0.485 0.238", "H -0.152 -0.964 -2.744", "H 0.878 -2.150 2.094", "H 2.137 -2.580 1.244", "H -2.849 3.992 -0.081", "H 1.700 0.519 -0.873", "H 1.036 1.441 2.758", "H -1.438 -3.378 0.043"], "intermediate 1": ["O -2.746 -0.084 -0.356", "Al -2.091 0.141 1.332", "O -3.385 -0.013 2.466", "O -1.309 1.721 1.413", "O -0.764 -1.035 1.552", "Al 1.102 -0.915 1.050", "O 1.144 0.850 1.941", "F 2.818 -0.710 0.593", "F 1.496 -1.797 2.525", "O 0.509 -0.098 -0.501", "P 0.198 0.033 -1.977", "O -1.234 -0.313 -2.311", "O 0.549 1.513 -2.412", "O 1.143 -0.864 -2.852", "O 1.014 -2.676 0.107", "O -0.599 3.177 -0.770", "O 3.542 -0.989 -1.912", "H -2.132 -0.201 -1.213", "H -3.940 -0.804 2.464", "H -1.693 2.373 2.017", "H -0.891 2.635 0.010", "H 1.860 1.432 1.640", "H 0.287 1.350 1.804", "H -1.413 3.551 -1.141", "H 3.345 -0.858 -0.948", "H 0.256 -2.844 -0.478", "H 4.096 -0.237 -2.170", "H 1.087 -3.451 0.688", "H -3.594 -0.533 -0.496", "H 0.108 2.203 -1.812", "H 2.114 -0.895 -2.535", "H -0.878 -1.663 2.281"], "saddle 2": ["O -2.683 0.907 0.012", "Al -2.280 -0.073 1.531", "O -3.711 -0.870 2.089", "O 1.983 -1.802 0.319", "O -0.941 -1.081 0.962", "Al 1.536 -0.017 0.986", "O 0.650 1.566 1.578", "F 3.143 0.629 0.983", "F 1.381 -0.718 2.565", "O -0.632 -1.316 -1.552", "P 0.042 0.084 -1.825", "O -0.988 1.178 -1.943", "O 1.075 0.351 -0.739", "O 0.791 -0.095 -3.200", "O -1.706 1.144 2.658", "O 2.644 -1.896 -2.351", "O -0.151 3.288 -0.310", "H -3.601 0.957 -0.301", "H -4.041 -1.634 1.596", "H 2.276 -1.899 -0.624", "H 2.510 -2.402 0.868", "H -0.195 1.445 2.110", "H 0.420 2.234 0.870", "H 2.570 -2.782 -2.745", "H -0.443 2.646 -0.996", "H -1.709 0.938 3.603", "H 0.558 3.801 -0.727", "H -0.841 -1.392 -0.555", "H -2.059 1.041 -0.783", "H 3.569 -1.636 -2.491", "H 1.535 -0.751 -3.098", "H -0.705 -1.843 1.510"], "the products' complex": ["O 1.580 -2.547 -0.107", "Al -2.234 1.603 -0.511", "O 0.023 0.029 -3.335", "O -2.355 1.010 1.141", "O -0.891 2.708 -0.813", "Al 0.321 -1.673 1.153", "O -0.891 -0.735 2.337", "F -0.943 -1.862 -0.104", "F -0.002 -3.204 1.941", "O 2.102 -0.368 -1.592", "P 1.878 0.566 -0.427", "O 0.863 0.011 0.569", "O 3.262 0.846 0.329", "O 1.488 2.009 -0.839", "O -1.735 0.112 -1.433", "O -3.686 2.315 -1.148", "O 1.826 -1.504 2.467", "H 2.386 -2.932 0.273", "H 0.839 -0.131 -2.796", "H 3.771 0.041 0.529", "H -1.480 -1.311 2.849", "H 0.466 2.292 -0.817", "H -1.482 -0.032 1.885", "H -1.452 -0.694 -0.893", "H 2.145 -0.613 2.683", "H -4.532 1.887 -0.963", "H -3.003 1.418 1.731", "H -1.091 0.161 -2.217", "H 0.182 0.869 -3.794", "H 1.875 -1.918 -0.821", "H 1.752 -1.992 3.303", "H -0.980 3.642 -0.578"]}, "run_times": ["search by a learned potential (OrbMol-v2) plus a model of solvation (32 atoms): 609 s on 32 vCPUs (AMD EPYC).", "convergence of saddles, with the descents to their ends, by B3LYP-D4 in C-PCM water, in PySCF, 13 runs (32 atoms): 508 to 1,309 s each on 16 vCPUs (AMD EPYC, Intel Xeon).", "relaxation of the lowest candidates by B3LYP-D4 in C-PCM water, in PySCF, 6 runs (32 atoms): 250 to 905 s each on 16 vCPUs (AMD EPYC, Intel Xeon).", "search by a learned potential (OrbMol-v2) plus a model of solvation, 8 runs (13 to 32 atoms): 74 to 3,974 s each on 16 vCPUs (AMD EPYC, Intel Xeon).", "vibrations by B3LYP-D4 in C-PCM water, in PySCF, 6 runs (32 atoms): 1,105 to 2,459 s each on 32 vCPUs (AMD EPYC, Intel Xeon).", "def2-TZVPD single points in PySCF, in four functionals in SMD water, and in ωB97M-V also in C-PCM and a vacuum, 10 runs (32 atoms): 1,009 to 1,744 s each on 8 vCPUs (AMD EPYC, Intel Xeon).", "relaxation of the lowest candidates by B3LYP-D4 in C-PCM water, in PySCF, 2 runs (15 atoms): 231 to 440 s each on 8 vCPUs (AMD EPYC).", "vibrations by B3LYP-D4 in C-PCM water, in PySCF, 5 runs (13 to 17 atoms): 131 to 311 s each on 16 vCPUs (AMD EPYC).", "def2-TZVPD single points in PySCF, in four functionals in SMD water, and in ωB97M-V also in C-PCM and a vacuum, 7 runs (8 to 17 atoms): 113 to 530 s each on 4 vCPUs (AMD EPYC, Intel Xeon).", "relaxation of the lowest candidates by B3LYP-D4 in C-PCM water, in PySCF, 5 runs (8 to 17 atoms): 66 to 292 s each on 4 vCPUs (AMD EPYC, Intel Xeon).", "search by a learned potential (OrbMol-v2) plus a model of solvation, 2 runs (8 to 10 atoms): 161 to 229 s each on 4 vCPUs (AMD EPYC).", "vibrations by B3LYP-D4 in C-PCM water, in PySCF, 2 runs (8 to 10 atoms): 79 to 184 s each on 4 vCPUs (AMD EPYC)."]}